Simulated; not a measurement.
{"property": "capture of carriers at a defect's level", "host": "silicon", "formula": "Si", "space_group": "Fd-3m", "defect": "Au on a site of Si next to B on a site of Si", "symbol": "Au_Si–B_Si", "level": "(0/-1)", "series": ["Capture at the levels of Au_Si–B_Si in silicon", "Capture at the (0/-1) level of Au_Si in silicon, alone and with a neighbouring defect", "Capture at the (0/-1) level of B_Si in silicon, alone and with a neighbouring defect"], "method": "Every value is calculated by DFT, and not measured, in our plane-wave PAW DFT code. Each is under its method's name: the screened hybrid HSE06; DD-r²SCAN, which is r²SCAN with a share of 1/ε∞ = 0.089 of unscreened exact exchange; the middle-range hybrid HISS; or plain r²SCAN, whose gap is too narrow. The cell has 216 sites, on r²SCAN's lattice, with a shifted 2×2×2 k-mesh and smooth cutoffs centred on 330 eV (HSE06 and HISS) and 420 eV (DD-r²SCAN and r²SCAN). Each charge's start came from a search of many sites, shapes and spins in r²SCAN and HSE06, on an earlier build. HSE06 relaxed those starts. To find two states that a downhill path joins, one charge's structure is then given the other charge and relaxed. Each method relaxed both states at those spins, and followed each along the line through the minima, with closed shells kept unpolarised. Lower electronic states were searched for at both minima's structures, and not at the other points. The points take a looser SCF tolerance than the default, which moved a test's energy by under 0.2 meV. Where the carrier leaves its orbital on the defect, the difference of the two curves is extended as a straight line. Levels have Kumagai and Oba's correction (Phys. Rev. B 89, 195205), and count from that method's own band edges. Cross-sections follow Alkauskas, Yan and Van de Walle (Phys. Rev. B 90, 075202), on each method's anharmonic curves. All take HSE06's electron–phonon coupling with the bands within 26 meV of the edge, uncorrected for the cell's charge, and a point charge's Sommerfeld factor at HSE06's harmonic mean mass. That analysis is by our own code. There is no spin–orbit coupling, dispersion term, vibrational entropy or narrowing of the gap by vibrations.", "lab_check": {"result": "This kind missed most of the marks that were set before it was compared with measurements. Only its levels passed. The figures are HSE06's, mostly for Si, Ge and GaN, and no gate oxide or silicon nitride was checked.", "levels": "Passed in HSE06 and DD-r²SCAN, and missed in the other two. 55 of 57 were found, and missed by 0.13 eV on average (10% of the gap), and by up to 0.67. DD-r²SCAN's missed by 0.13, HISS's by 0.18 and r²SCAN's by 0.28. Differences within a host missed by 0.14 eV, which is 90% of their mean size, though those over 0.2 eV had the right sign in 93% of pairs. The only three in oxides (Ga₂O₃ and ZnO) were all about 0.4 eV too shallow (34 to 71% of their depth). HSE06's gaps of GaN and AlN are 8% too narrow, and the other hybrids' 5 to 16% too wide. Oxides' gaps may be further off.", "relaxation_energies": "Missed. 20 were too large by 0.17 eV on average (53% of the measured mean), as an offset and not a factor, and the other hybrids' were larger still. In GaN about 0.07 eV of that comes from how the measured ones are defined. Changes within a host were good to 28%, and those over 0.1 eV had the right sign in 96% of pairs. Ten phonon energies were 37% too low, largely as they leave out the ions beyond the cell.", "light": "Missed. All 16 energies were too low, by 0.45 eV on average (17%; DD-r²SCAN's missed by 12% and HISS's by 11%) and by up to 1.3 in ZnO, though changes over 0.2 eV within a host all had the right sign. Ten widths in GaN were within 11% on average, but their order was unreliable.", "cross_sections": "Missed badly. 30 of 44 got a value. The 16 that release under three times their relaxation energy were off by a median factor of 10, and by up to 10⁵. The other 14 were off by a median factor of about 6,000, and by up to 10¹⁰ or more, nearly all too low, as were all 7 at attractive centres.", "barriers": "Missed. The cross-sections' own had a value for only 11, which missed by 0.02 eV on average, or as much as their size. Of the 16 classical barriers on the curves, 8 were under 0.1 eV, and the rest were 0.12 to 2.3 eV. So a high barrier or a small cross-section here doesn't show that the real capture is slow."}, "known_error": "A random sample, of 69 levels of 25 defects, was repeated in HSE06 in a cell about twice as large, at one k-point. In gaps over 2 eV the levels moved by 0.3% of the gap on average, the relaxation energies by 1.5% of their mean and the barriers by 5% of theirs. In narrower gaps those were 1.3%, 7% and 27%, the last mostly in a few cases. Cross-sections typically moved under twofold, but at worst by over 10⁵ (in Ge). By the later, fuller set of those repeats, about one in nine distances between the minima, and one in seven Huang–Rhys factors, moved by 10% or more. Searching 26 crossings in all coordinates changed their barriers by about 20% of their mean, and lowered 5 by over 0.1 eV. In a small cell, VASP's HSE06 repeated 172 sums of the two relaxation energies to 0.3% of their mean in the wider gaps, and to 0.5% in the narrower. In one more it ended in another electronic state, and was 55% higher. A barrier that rests on an extended curve is rough. Searching 61 defects again, with three times the random moves, found a lower state at 7 of their 183 stable charges (4%).", "definitions": "Q is the mass-weighted distance along the straight line from the higher charge's minimum (x = 0) to the lower's (x = 1). A charge's relaxation energy is its energy at the other's structure above its own minimum. Its phonon energy is from the cell's curvature along Q about that minimum, and its Huang–Rhys factor counts the phonons in its relaxation. A barrier on the curves is the least classical energy at which the two states meet, with the carrier at its band's edge. Tunnelling or a crossing off the line can make a real activation energy far lower, and a repulsive centre's field adds to it. Marcus's is (released − λ)²/4λ, for the mean relaxation energy λ, where the two are within twofold. A capture is inverted if it releases more than the final charge's relaxation energy. Light's energies are vertical ones, between the level and that band's edge. They're given where they lie in the gap and both charges keep the carrier on the defect, and don't show that it glows. A width is at half height, for a Gaussian. It takes one vibration along the line for all those in the cell, and so is narrower than they would give wherever soft and stiff ones both take part. A cross-section is for direct capture by many phonons alone, into one final structure, and is the coefficient over √(3kT/m), with the density-of-states mass. It leaves out capture through excited or hydrogen-like states, other vibrations, Auger capture and light, so a real one can be far larger. The carrier is taken to be in its band, though many oxides trap holes by themselves. A host's atom between the sites, with an empty site beside it, has sometimes just swung aside by about 1 Å, with its bonds whole. A small v is a vacancy.", "notes_with_values_in_HSE06_unless_they_name_another_method": ["Some of these results are doubtful; see the notes after them."], "band_gap_eV": {"HSE06": 1.14, "DD-r²SCAN": 1.15, "HISS": 1.42, "r²SCAN": 0.77}, "level_above_valence_band_eV": {"HSE06": 0.57, "DD-r²SCAN": 0.54, "HISS": 0.66, "r²SCAN": 0.42}, "distance_between_the_minima_u½Å": {"HSE06": 1.38, "DD-r²SCAN": 1.29, "HISS": 1.42, "r²SCAN": 1.08}, "longest_move_of_an_atom_Å": {"HSE06": 0.09, "DD-r²SCAN": 0.08, "HISS": 0.09, "r²SCAN": 0.06}, "states": [{"charge": 0, "net_spin_μB": 2, "structure_in_HSE06": "One Au lies 0.37 Å from a 4-fold site of Si, with 1 B at 2.26 Å and 3 Si at 2.47 to 2.50 Å. One B lies on a 4-fold site of Si, with 3 Si at 2.04 to 2.05 Å and 1 Au at 2.26 Å. Those two atoms are 2.26 Å apart.", "relaxation_energy_eV": {"HSE06": 0.09, "DD-r²SCAN": 0.08, "HISS": 0.11, "r²SCAN": 0.05}, "phonon_energy_meV": {"HSE06": 20, "DD-r²SCAN": 21, "HISS": 21, "r²SCAN": 20}, "Huang_Rhys_factor": {"HSE06": 4.6, "DD-r²SCAN": 4.0, "HISS": 5.1, "r²SCAN": 2.4}}, {"charge": -1, "net_spin_μB": 3, "structure_in_HSE06": "One Au lies 0.32 Å from a 4-fold site of Si, with 1 B at 2.30 Å and 3 Si at 2.46 Å. One B lies on a 4-fold site of Si, with 3 Si at 2.04 Å and 1 Au at 2.30 Å. Those two atoms are 2.30 Å apart.", "relaxation_energy_eV": {"HSE06": 0.1, "DD-r²SCAN": 0.09, "HISS": 0.11, "r²SCAN": 0.06}, "phonon_energy_meV": {"HSE06": 21, "DD-r²SCAN": 21, "HISS": 22, "r²SCAN": 21}, "Huang_Rhys_factor": {"HSE06": 4.6, "DD-r²SCAN": 4.1, "HISS": 5.1, "r²SCAN": 2.9}}], "electron_capture": {"reaction": "Au_Si–B_Si(0) + e⁻ → Au_Si–B_Si(-1)", "centre": "neutral", "energy_released_eV": {"HSE06": 0.57, "DD-r²SCAN": 0.61, "HISS": 0.76, "r²SCAN": 0.36}, "barrier_on_the_curves_eV": {"HSE06": 0.61, "DD-r²SCAN": 0.78, "HISS": 1.01, "r²SCAN": 0.3}, "Marcus's_barrier_eV": {"HSE06": 0.6, "DD-r²SCAN": 0.8, "HISS": 0.97, "r²SCAN": 0.42}, "emitted_light_eV": {"HSE06": 0.48, "DD-r²SCAN": 0.52, "HISS": 0.65, "r²SCAN": 0.29}, "its_width_at_0_K_eV": {"HSE06": 0.1, "DD-r²SCAN": 0.1, "HISS": 0.11, "r²SCAN": 0.09}, "absorbed_light_that_frees_the_carrier_eV": {"HSE06": 0.66, "DD-r²SCAN": 0.69, "HISS": 0.87, "r²SCAN": 0.4}, "doubts_on_the_cross_section": "In HSE06 the capture releases over three times its relaxation energy, where one vibration gives far too little, and other routes usually take over. The coupling along the line is very weak, as it is where symmetry forbids it, so other vibrations, or a band just past the edge, may carry the capture.", "direct_multiphonon_cross_section_at_300_K_cm²": {"HSE06": 4.8e-24, "DD-r²SCAN": "under 1e-24", "HISS": "under 1e-24", "r²SCAN": 8.3e-21}, "in_HSE06": {"coupling_eV_per_u½Å": 0.0009, "coupling_taken_at": "Au_Si–B_Si(0)", "Sommerfeld_factor_at_300_K": 1.0, "coefficient_at_300_K_cm³_per_s": 1e-16, "cross_section_cm²": {"150 K": "under 1e-24", "450 K": 1.7e-22}, "its_activation_energy_near_300_K_eV": 0.23}}, "hole_capture": {"reaction": "Au_Si–B_Si(-1) + h⁺ → Au_Si–B_Si(0)", "centre": "attractive", "energy_released_eV": {"HSE06": 0.57, "DD-r²SCAN": 0.54, "HISS": 0.66, "r²SCAN": 0.42}, "barrier_rests_on_an_extended_curve_in": "HSE06, DD-r²SCAN, HISS and r²SCAN", "barrier_on_the_curves_eV": {"HSE06": 0.67, "DD-r²SCAN": 0.72, "HISS": "0.7 to 1.1, by where the extension begins", "r²SCAN": "0.8 to 1.5, by where the extension begins"}, "Marcus's_barrier_eV": {"HSE06": 0.59, "DD-r²SCAN": 0.61, "HISS": 0.68, "r²SCAN": 0.6}, "emitted_light_eV": {"HSE06": 0.48, "DD-r²SCAN": 0.46, "HISS": 0.55, "r²SCAN": 0.37}, "its_width_at_0_K_eV": {"HSE06": 0.1, "DD-r²SCAN": 0.09, "r²SCAN": 0.05}, "absorbed_light_that_frees_the_carrier_eV": {"HSE06": 0.66, "DD-r²SCAN": 0.63, "HISS": 0.77, "r²SCAN": 0.48}, "doubts_on_the_cross_section": "In HSE06 the capture releases over three times its relaxation energy, where one vibration gives far too little, and other routes usually take over. An attractive centre often captures much faster through its hydrogen-like states.", "direct_multiphonon_cross_section_at_300_K_cm²": {"HSE06": 1.2e-20, "DD-r²SCAN": 7.8e-21}, "its_range_among_the_hybrids_in_decades": 0.2, "in_HSE06": {"coupling_eV_per_u½Å": 0.018, "coupling_taken_at": "Au_Si–B_Si(0)", "Sommerfeld_factor_at_300_K": 6.9, "coefficient_at_300_K_cm³_per_s": 1.9e-13, "cross_section_cm²": {"150 K": 6.5e-23, "450 K": 3.7e-19}, "its_activation_energy_near_300_K_eV": 0.22}}, "agreement_between_methods": {"the_level_lies": {"in the gap's lower half": "HSE06, DD-r²SCAN and HISS", "in the gap's upper half": "r²SCAN"}, "the_lower_barrier_on_the_curves_is": {"the electron's": "HSE06", "the hole's": "DD-r²SCAN"}, "the_electron's_capture_is": {"inverted": "HSE06, DD-r²SCAN, HISS and r²SCAN"}, "the_hole's_capture_is": {"inverted": "HSE06, DD-r²SCAN, HISS and r²SCAN"}, "range_of_λ_among_the_hybrids_as_percent_of_its_mean": 26}, "atoms_in_HSE06": {"orbital_that_takes_the_carrier": "By Löwdin's projections at x = 0.5 and one k-point, which can make like atoms differ, it has 28% on Si4 (mostly p), 14% on Si5 (mostly p) and 11% on Au1 (mostly d), and 13% on the half of the atoms that is furthest from the defect.", "bonds_and_near_distances_that_change_most_Å_from_0_to_-1": ["Si5–Si8 2.387 → 2.348", "Si6–Au1 2.498 → 2.460", "Si4–Si7 2.386 → 2.348", "Au1–B1 2.264 → 2.302", "Si9–Si7 2.393 → 2.362", "Si10–Si8 2.392 → 2.362"], "columns": "atom | place at x = 0, in Å from the defect's middle | move to x = 1, in Å | moments at x = 0 and 1, in μB", "nearest_atoms": ["Au1 | -0.66 -0.65 0.66 | -0.02 -0.03 0.02 | 0.37 0.58", "B1 | 0.66 0.65 -0.66 | -0.01 0.01 0.00 | 0.23 0.26", "Si1 | 1.74 -0.70 -1.74 | -0.02 0.00 0.01 | 0.06 0.06", "Si2 | 1.73 1.74 0.71 | 0.00 -0.01 0.00 | 0.04 0.06", "Si3 | -0.71 1.74 -1.73 | 0.00 -0.01 0.00 | 0.04 0.06", "Si4 | -2.18 -2.26 -0.44 | -0.03 0.06 -0.05 | 0.09 0.25", "Si5 | 0.45 -2.27 2.16 | 0.04 0.06 0.05 | 0.11 0.25", "Si6 | -2.24 0.51 2.21 | 0.03 -0.01 -0.01 | 0.24 0.25", "Si7 | -3.52 -0.84 -1.80 | -0.05 -0.02 -0.05 | 0.00 0.05", "Si8 | 1.81 -0.85 3.52 | 0.05 -0.02 0.05 | 0.00 0.05", "Si9 | -4.91 -2.22 -3.18 | -0.03 0.00 -0.04 | 0.00 0.03", "Si10 | 3.18 -2.22 4.91 | 0.03 0.00 0.04 | 0.00 0.03"]}, "curves_in_HSE06": {"columns": "x | Q in u½Å | the cell's energy in eV above its own minimum, of Au_Si–B_Si(0) | of Au_Si–B_Si(-1). Brackets mark a point that the curve leaves out, as one charge's electrons are changing their state there or before it, and a dash one that wasn't obtained.", "points": ["-5.51 | -7.58 | 2.573 | (3.422)", "-3.95 | -5.44 | 1.382 | 2.187", "-2.54 | -3.50 | 0.591 | 1.156", "-1.22 | -1.68 | 0.139 | 0.465", "0.00 | 0.00 | 0.000 | 0.096", "0.25 | 0.34 | 0.006 | 0.054", "0.50 | 0.69 | 0.023 | 0.024", "0.75 | 1.03 | 0.053 | 0.006", "1.00 | 1.38 | 0.093 | 0.000", "2.20 | 3.03 | (0.229) | 0.142", "3.47 | 4.77 | – | 0.602", "4.76 | 6.55 | – | 1.398", "6.13 | 8.44 | – | 2.586"]}, "host_crystal": {"primitive_cell_Å": ["0.0000 2.7221 -2.7221", "-2.7221 -2.7221 0.0000", "0.0000 2.7221 2.7221"], "supercell_matrix": [[-3, -6, -3], [-3, 0, 3], [-3, 0, -3]], "nearest_image_Å": 16.3, "means_over_directions_in_HSE06": {"optical_permittivity": 11.22, "static_permittivity": 11.2}, "masses_of_one_band_and_valley_in_HSE06": {"electron": {"density_of_states": 0.32, "harmonic_mean": 0.26}, "hole": {"density_of_states": 0.57, "harmonic_mean": 0.22}}}, "notes_on_the_results": {"notes_with_values_in_HSE06_unless_they_name_another_method": ["Au_Si–B_Si(0) has parallel spins that are shared among several atoms, which a hybrid's single determinant may favour too much.", "In the search for starts Au_Si–B_Si(0) had another spin within 0.1 eV, so its spin is undecided.", "Au_Si–B_Si(-1) has parallel spins that are shared among several atoms, which a hybrid's single determinant may favour too much.", "In the search for starts Au_Si–B_Si(-1) had another spin within 0.1 eV, so its spin is undecided.", "In the search for starts this pair at -1 lay above its separated parts at every Fermi level, so there it isn't bound, and would last only while they can't move.", "In HISS the range of the hole's barrier includes an extension from a point at which two orbitals seem to mix, which tends to be too high.", "In HISS the carrier changes its orbital on the defect between the minima. The curves keep to one orbital, so barriers beyond that change are less sure."]}, "run_times": ["HSE06 relaxation and search for lower electronic states in our DFT code, 3 runs (216 atoms): 36 to 85 s each on one H100.", "HSE06 in our DFT code: both charges' relaxations, the points of both curves, and the searches for lower electronic states (216 atoms): 413 s on one H100.", "HSE06 relaxation of the perfect supercell, and band edges in the primitive cell, in our DFT code (216 atoms): 14 s on one H100.", "HSE06 electron–phonon couplings with the band edges in our DFT code (216 atoms): 182 s on one H100.", "DD-r²SCAN in our DFT code: both charges' relaxations, the points of both curves, and the searches for lower electronic states (216 atoms): 793 s on one H100.", "DD-r²SCAN relaxation of the perfect supercell, and band edges in the primitive cell, in our DFT code (216 atoms): 18 s on one H100.", "HISS in our DFT code: both charges' relaxations, the points of both curves, and the searches for lower electronic states (216 atoms): 536 s on one H100.", "HISS relaxation of the perfect supercell, and band edges in the primitive cell, in our DFT code (216 atoms): 37 s on one H200.", "r²SCAN in our DFT code: both charges' relaxations, the points of both curves, and the searches for lower electronic states (216 atoms): 4,625 s on 32 vCPUs (AMD EPYC 9755).", "r²SCAN relaxation of the perfect supercell, and band edges in the primitive cell, in our DFT code (216 atoms): 38 s on 32 vCPUs (AMD EPYC)."]}